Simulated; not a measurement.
{"property": "capture of carriers at a defect's level", "host": "Hf₀.₅Zr₀.₅O₂ in hafnia's polar orthorhombic form, with Hf and Zr in alternate (001) planes", "formula": "HfZrO4", "space_group": "Pc", "defect": "Ti on a site of Hf", "symbol": "Ti_Hf", "level": "(-1/-2)", "series": ["Capture at the levels of Ti_Hf in Hf₀.₅Zr₀.₅O₂ in hafnia's polar orthorhombic form, with Hf and Zr in alternate (001) planes", "Capture at the (-1/-2) level of Ti_Hf in Hf₀.₅Zr₀.₅O₂ in hafnia's polar orthorhombic form, with Hf and Zr in alternate (001) planes, alone and with a neighbouring defect", "Capture at the (-1/-2) level of defects on a site of Hf in Hf₀.₅Zr₀.₅O₂ in hafnia's polar orthorhombic form, with Hf and Zr in alternate (001) planes", "Capture at the (-1/-2) level of Ti on a cation's site, in several hosts"], "method": "Every value is calculated by DFT, and not measured, in our plane-wave PAW DFT code. Each is under its method's name: the screened hybrid HSE06; DD-r²SCAN, which is r²SCAN with a share of 1/ε∞ = 0.205 of unscreened exact exchange; the middle-range hybrid HISS; or plain r²SCAN, whose gap is too narrow. The cell has 144 sites, on r²SCAN's lattice, with one mean-value k-point and smooth cutoffs centred on 510 eV (HSE06 and HISS) and 540 eV (DD-r²SCAN and r²SCAN). Each charge's start came from a search of many sites, shapes and spins in r²SCAN and HSE06, on an earlier build. HSE06 relaxed those starts. To find two states that a downhill path joins, one charge's structure is then given the other charge and relaxed. Each method relaxed both states at those spins, and followed each along the line through the minima, with closed shells kept unpolarised. Lower electronic states were searched for at both minima's structures, and not at the other points. The points take a looser SCF tolerance than the default, which moved a test's energy by under 0.2 meV. Where the carrier leaves its orbital on the defect, the difference of the two curves is extended as a straight line. Levels have Kumagai and Oba's correction (Phys. Rev. B 89, 195205), and count from that method's own band edges. The ions beyond the cell are added, as a second vibration that a point charge displaces, to the relaxation energies, Huang–Rhys factors, light, barriers and cross-sections. Cross-sections follow Alkauskas, Yan and Van de Walle (Phys. Rev. B 90, 075202), on each method's anharmonic curves. All take HSE06's electron–phonon coupling with the bands within 26 meV of the edge, uncorrected for the cell's charge, and a point charge's Sommerfeld factor at HSE06's harmonic mean mass. That analysis is by our own code. There is no spin–orbit coupling, dispersion term, vibrational entropy or narrowing of the gap by vibrations.", "lab_check": {"result": "This kind missed most of the marks that were set before it was compared with measurements. Only its levels passed. The figures are HSE06's, mostly for Si, Ge and GaN, and no gate oxide or silicon nitride was checked.", "levels": "Passed in HSE06 and DD-r²SCAN, and missed in the other two. 55 of 57 were found, and missed by 0.13 eV on average (10% of the gap), and by up to 0.67. DD-r²SCAN's missed by 0.13, HISS's by 0.18 and r²SCAN's by 0.28. Differences within a host missed by 0.14 eV, which is 90% of their mean size, though those over 0.2 eV had the right sign in 93% of pairs. The only three in oxides (Ga₂O₃ and ZnO) were all about 0.4 eV too shallow (34 to 71% of their depth). HSE06's gaps of GaN and AlN are 8% too narrow, and the other hybrids' 5 to 16% too wide. Oxides' gaps may be further off.", "relaxation_energies": "Missed. 20 were too large by 0.17 eV on average (53% of the measured mean), as an offset and not a factor, and the other hybrids' were larger still. In GaN about 0.07 eV of that comes from how the measured ones are defined. Changes within a host were good to 28%, and those over 0.1 eV had the right sign in 96% of pairs. Ten phonon energies were 37% too low, largely as they leave out the ions beyond the cell.", "light": "Missed. All 16 energies were too low, by 0.45 eV on average (17%; DD-r²SCAN's missed by 12% and HISS's by 11%) and by up to 1.3 in ZnO, though changes over 0.2 eV within a host all had the right sign. Ten widths in GaN were within 11% on average, but their order was unreliable.", "cross_sections": "Missed badly. 30 of 44 got a value. The 16 that release under three times their relaxation energy were off by a median factor of 10, and by up to 10⁵. The other 14 were off by a median factor of about 6,000, and by up to 10¹⁰ or more, nearly all too low, as were all 7 at attractive centres.", "barriers": "Missed. The cross-sections' own had a value for only 11, which missed by 0.02 eV on average, or as much as their size. Of the 16 classical barriers on the curves, 8 were under 0.1 eV, and the rest were 0.12 to 2.3 eV. So a high barrier or a small cross-section here doesn't show that the real capture is slow."}, "known_error": "A random sample, of 69 levels of 25 defects, was repeated in HSE06 in a cell about twice as large, at one k-point. In gaps over 2 eV the levels moved by 0.3% of the gap on average, the relaxation energies by 1.5% of their mean and the barriers by 5% of theirs. In narrower gaps those were 1.3%, 7% and 27%, the last mostly in a few cases. Cross-sections typically moved under twofold, but at worst by over 10⁵ (in Ge). By the later, fuller set of those repeats, about one in nine distances between the minima, and one in seven Huang–Rhys factors, moved by 10% or more. Searching 26 crossings in all coordinates changed their barriers by about 20% of their mean, and lowered 5 by over 0.1 eV. In a small cell, VASP's HSE06 repeated 172 sums of the two relaxation energies to 0.3% of their mean in the wider gaps, and to 0.5% in the narrower. In one more it ended in another electronic state, and was 55% higher. A barrier that rests on an extended curve is rough. Searching 61 defects again, with three times the random moves, found a lower state at 7 of their 183 stable charges (4%).", "definitions": "Q is the mass-weighted distance along the straight line from the higher charge's minimum (x = 0) to the lower's (x = 1). A charge's relaxation energy is its energy at the other's structure above its own minimum. Its phonon energy is from the cell's curvature along Q about that minimum, and its Huang–Rhys factor counts the phonons in its relaxation. A barrier on the curves is the least classical energy at which the two states meet, with the carrier at its band's edge. Tunnelling or a crossing off the line can make a real activation energy far lower, and a repulsive centre's field adds to it. Marcus's is (released − λ)²/4λ, for the mean relaxation energy λ, where the two are within twofold. A capture is inverted if it releases more than the final charge's relaxation energy. Light's energies are vertical ones, between the level and that band's edge. They're given where they lie in the gap and both charges keep the carrier on the defect, and don't show that it glows. A width is at half height, for a Gaussian. It takes one vibration along the line for all those in the cell, and so is narrower than they would give wherever soft and stiff ones both take part. A cross-section is for direct capture by many phonons alone, into one final structure, and is the coefficient over √(3kT/m), with the density-of-states mass. It leaves out capture through excited or hydrogen-like states, other vibrations, Auger capture and light, so a real one can be far larger. The carrier is taken to be in its band, though many oxides trap holes by themselves. A host's atom between the sites, with an empty site beside it, has sometimes just swung aside by about 1 Å, with its bonds whole. A small v is a vacancy.", "notes_with_values_in_HSE06_unless_they_name_another_method": ["In this host HSE06 traps a hole with no defect, about 0.35 eV from its band's edge. So a defect binds one only by as much as its level is deeper than that."], "band_gap_eV": {"HSE06": 5.62, "DD-r²SCAN": 6.33, "HISS": 6.49, "r²SCAN": 4.47}, "level_above_valence_band_eV": {"HSE06": 5.09, "DD-r²SCAN": 5.38, "HISS": 5.65, "r²SCAN": 4.23}, "distance_between_the_minima_u½Å": {"HSE06": 1.41, "DD-r²SCAN": 1.44, "HISS": 1.48, "r²SCAN": 1.21}, "longest_move_of_an_atom_Å": {"HSE06": 0.16, "DD-r²SCAN": 0.16, "HISS": 0.15, "r²SCAN": 0.14}, "part_of_each_relaxation_energy_from_ions_beyond_the_cell_eV": 0.29, "states": [{"charge": -1, "net_spin_μB": 1, "structure_in_HSE06": "One Ti lies on a 7-fold site of Hf, with 7 O at 2.03 to 2.44 Å.", "relaxation_energy_eV": {"HSE06": 0.94, "DD-r²SCAN": 0.99, "HISS": 1.08, "r²SCAN": 0.72}, "phonon_energy_meV": {"HSE06": 54, "DD-r²SCAN": 55, "HISS": 57, "r²SCAN": 50}, "Huang_Rhys_factor": {"HSE06": 15.0, "DD-r²SCAN": 16.0, "HISS": 17.0, "r²SCAN": 12.0}}, {"charge": -2, "net_spin_μB": 2, "structure_in_HSE06": "One Ti lies on a 7-fold site of Hf, with 7 O at 2.15 to 2.41 Å.", "relaxation_is_a_rough_one_from_an_extended_curve_in": "r²SCAN", "relaxation_energy_eV": {"HSE06": 0.83, "DD-r²SCAN": 0.9, "HISS": 1.03, "r²SCAN": 0.59}, "phonon_energy_meV": {"HSE06": 49, "DD-r²SCAN": 50, "HISS": 53, "r²SCAN": 44}, "Huang_Rhys_factor": {"HSE06": 15.0, "DD-r²SCAN": 16.0, "HISS": 18.0, "r²SCAN": 10.0}}], "electron_capture": {"reaction": "Ti_Hf(-1) + e⁻ → Ti_Hf(-2)", "centre": "repulsive", "energy_released_eV": {"HSE06": 0.52, "DD-r²SCAN": 0.95, "HISS": 0.84, "r²SCAN": 0.24}, "barrier_rests_on_an_extended_curve_in": "DD-r²SCAN", "barrier_on_the_curves_eV": {"HSE06": 0.03, "DD-r²SCAN": 0.0, "HISS": 0.01, "r²SCAN": 0.06}, "Marcus's_barrier_eV": {"HSE06": 0.04, "DD-r²SCAN": 0.0, "HISS": 0.01, "r²SCAN": 0.07}, "absorbed_light_that_frees_the_carrier_eV": {"HSE06": 1.46, "DD-r²SCAN": 1.94, "HISS": 1.92, "r²SCAN": 0.96}, "direct_multiphonon_cross_section_at_300_K_cm²": {"HSE06": 3.1e-17, "DD-r²SCAN": 9.6e-17, "HISS": 6.5e-17, "r²SCAN": 1.1e-17}, "its_range_among_the_hybrids_in_decades": 0.5, "in_HSE06": {"coupling_eV_per_u½Å": 0.032, "coupling_taken_at": "Ti_Hf(-2)", "Sommerfeld_factor_at_300_K": 0.015, "coefficient_at_300_K_cm³_per_s": 2.7e-10, "cross_section_cm²": {"150 K": 8.8e-18, "450 K": 5.3e-17}, "its_activation_energy_near_300_K_eV": 0.04}}, "hole_capture": {"reaction": "Ti_Hf(-2) + h⁺ → Ti_Hf(-1)", "centre": "attractive", "energy_released_eV": {"HSE06": 5.09, "DD-r²SCAN": 5.38, "HISS": 5.65, "r²SCAN": 4.23}, "barrier_rests_on_an_extended_curve_in": "HSE06 and HISS", "barrier_on_the_curves_eV": {"HSE06": "over 2.5", "DD-r²SCAN": "over 2.5", "HISS": "over 2.5", "r²SCAN": "over 2.5"}, "Marcus's_barrier_eV": {"HSE06": "over 2.5", "DD-r²SCAN": "over 2.5", "HISS": "over 2.5", "r²SCAN": "over 2.5"}, "emitted_light_eV": {"HSE06": 4.16, "DD-r²SCAN": 4.39, "HISS": 4.58, "r²SCAN": 3.51}, "its_width_at_0_K_eV": {"HSE06": 0.57, "DD-r²SCAN": 0.58, "HISS": 0.6, "r²SCAN": 0.51}, "absorbed_light_that_frees_the_carrier_eV": {"DD-r²SCAN": 6.28}, "doubts_on_the_cross_section": "In HSE06 the capture releases over three times its relaxation energy, where one vibration gives far too little, and other routes usually take over. An attractive centre often captures much faster through its hydrogen-like states.", "direct_multiphonon_cross_section_at_300_K_cm²": {"HSE06": "under 1e-24", "DD-r²SCAN": "under 1e-24", "HISS": "under 1e-24", "r²SCAN": "under 1e-24"}, "in_HSE06": {"coupling_eV_per_u½Å": 0.01, "coupling_taken_at": "Ti_Hf(-1)", "Sommerfeld_factor_at_300_K": 18.0}}, "agreement_between_methods": {"the_level_lies": {"in the gap's upper half": "HSE06, DD-r²SCAN, HISS and r²SCAN"}, "the_lower_barrier_on_the_curves_is": {"the electron's": "HSE06, DD-r²SCAN, HISS and r²SCAN"}, "the_electron's_capture_is": {"not inverted": "HSE06, HISS and r²SCAN", "inverted": "DD-r²SCAN"}, "the_hole's_capture_is": {"inverted": "HSE06, DD-r²SCAN, HISS and r²SCAN"}, "range_of_λ_among_the_hybrids_as_percent_of_its_mean": 17}, "atoms_in_HSE06": {"orbital_that_takes_the_carrier": "By Löwdin's projections at x = 0.5 and one k-point, which can make like atoms differ, it has 81% on Ti1 (mostly d), and 1% on the half of the atoms that is furthest from the defect.", "bonds_and_near_distances_that_change_most_Å_from_-1_to_-2": ["O1–Ti1 2.026 → 2.182", "O5–Ti1 2.138 → 2.254", "O3–Ti1 2.120 → 2.222", "Hf1–O5 2.231 → 2.136", "O2–Ti1 2.061 → 2.153", "Zr1–O1 2.150 → 2.076"], "columns": "atom | place at x = 0, in Å from the defect's middle | move to x = 1, in Å | moments at x = 0 and 1, in μB | Bader charges likewise", "nearest_atoms": ["Ti1 | 0.00 0.00 0.00 | -0.03 0.04 -0.02 | 0.88 1.59 | 2.11 1.67", "O1 | 0.46 -0.96 1.72 | 0.03 -0.02 0.11 | 0.00 0.01 | -1.35 -1.36", "O2 | -0.98 -1.62 -0.81 | -0.03 -0.07 -0.02 | 0.02 0.03 | -1.36 -1.37", "O3 | 1.65 -1.02 -0.84 | 0.04 -0.04 -0.06 | 0.01 0.03 | -1.36 -1.37", "O4 | -1.46 1.01 1.19 | -0.07 0.03 0.03 | 0.01 0.03 | -1.37 -1.38", "O5 | 0.98 1.37 -1.32 | 0.10 0.11 -0.04 | 0.01 0.03 | -1.39 -1.40", "O6 | 1.19 1.41 1.22 | 0.00 0.06 0.03 | 0.01 0.03 | -1.37 -1.39", "O7 | -1.70 1.08 -1.38 | -0.01 0.02 -0.01 | 0.00 0.01 | -1.36 -1.37", "Zr1 | 2.22 0.03 2.46 | -0.02 0.00 -0.01 | 0.01 0.03 | 2.73 2.72", "Hf1 | 2.54 2.37 -0.08 | 0.01 -0.01 0.00 | 0.00 0.02 | 2.78 2.77"]}, "curves_in_HSE06": {"columns": "x | Q in u½Å | the cell's energy in eV above its own minimum, of Ti_Hf(-1) | of Ti_Hf(-2). Brackets mark a point that the curve leaves out, as one charge's electrons are changing their state there or before it, and a dash one that wasn't obtained.", "points": ["-1.81 | -2.55 | 2.602 | –", "-1.36 | -1.91 | 1.413 | –", "-0.91 | -1.28 | 0.613 | –", "-0.46 | -0.64 | 0.149 | (0.821)", "0.00 | 0.00 | 0.000 | 0.547", "0.25 | 0.35 | 0.043 | 0.314", "0.50 | 0.70 | 0.168 | 0.141", "0.75 | 1.05 | 0.371 | 0.035", "1.00 | 1.41 | 0.650 | 0.000", "1.50 | 2.10 | 1.416 | 0.141", "2.03 | 2.85 | 2.520 | 0.598", "2.57 | 3.61 | (3.920) | 1.396", "3.15 | 4.43 | – | 2.595"]}, "host_crystal": {"primitive_cell_Å": ["0.0000 5.0511 0.0000", "-0.0077 0.0000 5.0781", "5.2654 0.0000 -0.0080"], "supercell_matrix": [[-2, 1, -1], [1, -2, -1], [-1, -2, 1]], "nearest_image_Å": 12.5, "means_over_directions_in_r²SCAN": {"optical_permittivity": 4.88, "static_permittivity": 23.6, "mean_longitudinal_optical_phonon_meV": 83}, "masses_of_one_band_and_valley_in_HSE06": {"electron": {"density_of_states": 1.8, "harmonic_mean": 1.8}, "hole": {"density_of_states": 2.5, "harmonic_mean": 1.7}}}, "run_times": ["HSE06 relaxation and search for lower electronic states in our DFT code, 3 runs (144 atoms): 31 to 58 s each on one H100.", "HSE06 in our DFT code: both charges' relaxations, the points of both curves, and the searches for lower electronic states (144 atoms): 312 s on one H100.", "HSE06 relaxation of the perfect supercell, and band edges in the primitive cell, in our DFT code (144 atoms): 24 s on one H200.", "HSE06 electron–phonon couplings with the band edges in our DFT code (144 atoms): 221 s on one H100.", "DD-r²SCAN in our DFT code: both charges' relaxations, the points of both curves, and the searches for lower electronic states (144 atoms): 380 s on one H100.", "DD-r²SCAN relaxation of the perfect supercell, and band edges in the primitive cell, in our DFT code (144 atoms): 24 s on one H200.", "HISS in our DFT code: both charges' relaxations, the points of both curves, and the searches for lower electronic states (144 atoms): 392 s on one H100.", "HISS relaxation of the perfect supercell, and band edges in the primitive cell, in our DFT code (144 atoms): 34 s on one H200.", "r²SCAN in our DFT code: both charges' relaxations, the points of both curves, and the searches for lower electronic states (144 atoms): 1,381 s on 32 vCPUs (AMD EPYC 9755).", "r²SCAN relaxation of the perfect supercell, and band edges in the primitive cell, in our DFT code (144 atoms): 17 s on 32 vCPUs (AMD EPYC)."]}